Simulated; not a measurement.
{"formula": "MgGa8Al2", "space_group": "Cmmm", "property": "band gap", "method": {"name": "HSE06, without phonons or spin–orbit coupling", "program": "dft", "known_error": "In our tests HSE06 closed several narrow gaps, of up to 0.3 eV, and an optical one of 0.75 eV. A zero can also be false where the real crystal has a lower symmetry."}, "values": {"band_gap_eV": 0.0}, "structure": {"cell": {"a": 8.576, "b": 12.244, "c": 3.826}, "sites": [["Mg", "2a", 0, 0, 0], ["Ga", "4g", 0.3313, 0, 0], ["Ga", "4i", 0, 0.2313, 0], ["Ga", "8q", 0.1869, 0.1418, 0.5], ["Al", "4j", 0, 0.3819, 0.5]], "relaxed_in": "r²SCAN", "starting_structure": "a calculated one from the Alexandria database"}, "ground_state": {"method": "r²SCAN", "program": "dft", "energy_above_hull_meV_per_atom": 131, "band_gap_eV": 0.0, "magnetic_order": "none"}, "notes_on_the_results": {"notes": ["The remaining notes are on the crystal's structure and ground state.", "The crystal's relaxation began in space group C2/m with 11 atoms in the primitive cell, and ended within 0.03 Å of the higher symmetry of space group Cmmm.", "Another structure of this formula, one from Alexandria in space group C2/m, lies 21 meV per atom below the crystal."]}, "run_times": {"this_property": ["HSE06 single point with band energies (11 atoms, 96 k-points, bands at 11 k-points): 22 s on 16 vCPUs (AMD EPYC)."]}}